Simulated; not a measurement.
{"title": "Electromigration: the electrons' wind on dissolved Fe as it jumps into a vacancy of Au", "method": "Plane-wave PAW DFT, at 570 eV with a Fermi–Dirac smearing of 0.1 eV and no spin–orbit coupling, in a cell of 64 sites at the cold lattice. r²SCAN relaxed this named jump's ends, from shaken starts, and its path, by a nudged elastic band of five images, and searched its start and top for lower electronic states. Other routes through the crystal weren't searched here. On a spline through that band, and with no further relaxation, 19 images (half of them by symmetry) gave self-consistent Hamiltonians on 4×4×4 k-points, which the program projected on s, p and d orbitals on 2×2×2. The highest energy is that of a parabola through the top three. The wind is from our own script, and not from that program. It sets each Hamiltonian into the infinite crystal, solves for the scattered waves at the Fermi level (broadened by 0.06 eV) to all orders, fills them as a current would with one relaxation time for all, in both spins, and sums their work on the atom and its yielding neighbours. Between images it interpolates the Hamiltonians by a cubic, and takes more points of that wherever the force peaks. PBEsol and RPBE take the same path, scaled to each one's own volume of the crystal, and start from the same spin state. In r²SCAN and RPBE we ran the images again and followed the atom's d shell. A search for lower states, which alone had fewer k-points, gave a further start at the first image and the middle one. Wherever an orbital's filling changed by over 0.2 between two images, or the shell's moment by over 0.5 μB, each one's state started a run at the other, and images were added between them unless both states lasted. The lowest state found is taken at each place, to within 2 meV. Each state has its own cubic, and a switch runs along a straight line between two Hamiltonians. This is a jump in the bulk, whereas atoms in a thin line mostly move along its boundaries and faces.", "our tests": "From cells of 64 sites to ones of 108 or 125, r²SCAN's K changed by 1 to 11% for the own atoms of Al, Cu and Mo, by 9 µΩ·cm (over half of a value near zero) for Rh's, and by 40% for Ni in NiAl. From about 100 sites to twice as many, it changed by 7% for that jump and by 4% for one of Al in CuAl2. Twice as many images changed it by 2% or less for Mn in Cu and Nb in Al3Nb, by 3 and 12 µΩ·cm (17% and nearly all, of values near zero) for Ir in IrAl and Rh in RhSi, and by 6 to 48% for Co in Cu, Rh, Ir, W and Co2Si, whose electronic state seems to switch on the way. A band of 11 images changed it by at most 5% in five crooked jumps, and twice the broadening raised Mo's by 11%. On unrelaxed jumps in PBEsol, a rough second route through the program's own linear response gave the force at the top within about 15% in Cu and Al and 35% in Mo. The single relaxation time is untested, and matters most where electrons and holes nearly cancel.", "lab check": "This method missed its lab check. Against 14 firmly measured effective charges times resistivities, nearly all in noble or simple metals, the main method had the wrong sign in 1 (sodium, whose cold cell distorted), and erred by a factor of 1.7 on average, with a wrong sign counted as tenfold. Against 14 less certain ones it had the wrong sign in 4, and the factor was 3.3. In transition metals its sign was wrong in 3 of 4. Most measurements include the direct force, and laboratories differ severalfold. We found none for Ru, Mo, Rh, Ir, W or a compound.", "host": {"formula": "Au", "structure": "fcc", "space group": "Fm-3m (225)", "a, b and c in r²SCAN, Å": [4.124, 4.124, 4.124]}, "jump": {"sites": "from the Au site to another", "length, Å": 2.92, "in units of a, b and c": [0.0, 0.5, 0.5]}, "result": {"about": "K is the current's work over the whole jump, divided by the jump's length, the charge e and the current density. It's negative where the atom is pushed along the electrons' flow, towards the anode, and K over the metal's resistivity is the wind's part of this jump's effective charge Z*. The field's direct force isn't in it. An element's measured Z* combines all the jumps that carry it through the crystal, and a solute's also has the flow of vacancies around it.", "the wind's coefficient K, in µΩ·cm, for a current along the jump": {"r²SCAN": -121, "PBEsol": -246, "RPBE": -167}, "K with the Fermi level 0.05 eV lower and higher, in r²SCAN": [-133, -110], "direction": "As calculated, with the current along the jump, the wind pushes it along the electrons' flow in each method, and their range is 70% of their mean. This record's doubts may reach the sign too.", "the size of its mean force at 10 MA/cm², in r²SCAN, eV/µm": 0.12, "the highest energy over the start, with no current, eV": {"r²SCAN": 0.54, "PBEsol": 0.73, "RPBE": 0.56}, "rates": {"about": "The common logarithm of (kT/h) exp(−E/kT), per second, for this jump once the vacancy is there, with the highest energy as E. The prefactor is assumed, so it may be a power of ten or two off. In our tests, larger cells changed such barriers by up to 7%, or by up to about 2.5 powers of ten at 105 °C.", "105 °C": {"r²SCAN": 5.7, "PBEsol": 3.2, "RPBE": 5.4}, "400 °C": {"r²SCAN": 9.1, "PBEsol": 7.7, "RPBE": 9.0}}}, "along the path, in r²SCAN": {"the atom's progress along the jump at each image, Å": [0.01, 0.14, 0.27, 0.41, 0.57, 0.75, 0.93, 1.11, 1.28, 1.46, 1.63, 1.81, 1.99, 2.17, 2.34, 2.5, 2.65, 2.78, 2.9], "energy at each image, eV": [0.0, 0.02, 0.08, 0.17, 0.28, 0.38, 0.45, 0.5, 0.53, 0.54, 0.53, 0.5, 0.45, 0.38, 0.28, 0.17, 0.08, 0.02, 0.0], "K in each stretch between images, µΩ·cm": [-117, -101, -102, -106, -192, -114, -118, -119, -120, -120, -119, -118, -114, -192, -106, -102, -100, -117], "its nearest atoms in r²SCAN, Å": {"at the start": ["1 Au at 2.77", "1 Au at 2.78", "2 Au at 2.83", "2 Au at 2.86", "2 Au at 2.87", "2 Au at 2.88", "1 Au at 2.89"], "at the top": ["4 Au at 2.59", "2 Au at 3.08", "2 Au at 3.09"]}, "its moment at each image, μB": [3.3, 3.3, 3.4, 3.4, 3.4, 3.4, 3.4, 3.3, 3.3, 3.3, 3.3, 3.3, 3.4, 3.4, 3.4, 3.4, 3.4, 3.3, 3.3], "the whole defect's resistivity, µΩ·cm per at.%": {"by our script, with Ziman's formula, along the jump": {"at the start": 4.38, "at the middle image": 3.77}, "at the start, as a mean over directions": {"by that formula": 4.88, "by the program's own solver, in r²SCAN": 4.89}}}, "the states of the atom's d shell": {"our tests": "Our tests above were made without following the states. With that, about 30% more images changed r²SCAN's K by at most 2 µΩ·cm (4%) for Co in Cu, Rh, Ir and W. A state that no start or search reaches would still be missed.", "r²SCAN": {"self-consistent runs": 17, "switches in the path's first half": [{"the atom's progress, Å": 0.73, "made": "where the two states' energies cross or tie", "largest change in one orbital's filling (or 0.4 of that in the moment, if more)": 0.68, "its share of K, with its mirror image's, µΩ·cm": -9}]}, "RPBE": {"self-consistent runs": 17, "switches in the path's first half": [{"the atom's progress, Å": 0.87, "made": "where the two states' energies cross or tie", "largest change in one orbital's filling (or 0.4 of that in the moment, if more)": 0.47, "its share of K, with its mirror image's, µΩ·cm": -4}]}}, "doubts": ["Some of these results are doubtful; see the notes after them."], "series": ["The electrons' wind on dissolved Fe in conductors for wiring", "The electrons' wind on atoms that jump 2.92 Å into a vacancy of Au"], "structures, in r²SCAN": {"crystal": {"primitive vectors, Å": [[0.0, 2.0622, 2.0622], [2.0622, 0.0, 2.0622], [2.0622, 2.0622, 0.0]], "atoms, Å": ["Au 0 0 0"], "supercell, in primitive vectors": [[4, 0, 0], [0, 4, 0], [0, 0, 4]]}, "the jump's two sites, Å": [[0.0, 0.0, 0.0], [0.0, 2.0622, 2.0622]], "the atom and its nearest at the start, from its first site": ["Fe -0.002 0.009 0.01", "Au -1.918 0.081 2.014", "Au 1.918 2.012 0.078", "Au 1.965 0.039 2.042", "Au -1.967 2.041 0.039", "Au -2.016 -2.015 0", "Au 2.016 -0.002 -2.013", "Au 0.013 -2.02 2.034", "Au -0.015 2.031 -2.022", "Au 2.033 -2.031 0.012", "Au -2.034 0.011 -2.034", "Au 0 -2.035 -2.035", "Au -0.006 4.101 0.046", "Au 0.007 0.048 4.103", "Au -4.105 0.01 0.003", "Au 4.104 0.006 0.012", "Au 0.001 -4.136 0", "Au -0.003 -0.001 -4.136"], "the atom and its nearest at the top, from its first site": ["Fe 0 1.031 1.031", "Au 2.147 2.053 0.002", "Au -2.148 0.009 2.06", "Au 2.148 0.006 2.059", "Au -2.148 2.056 0.003", "Au -0.002 -1.907 1.958", "Au 0.002 3.969 0.104", "Au 0.001 1.96 -1.914", "Au -0.001 0.102 3.976", "Au -2.049 -2.006 0", "Au 2.048 4.068 2.062", "Au -2.048 4.069 2.063", "Au 2.048 -2.007 -0.001", "Au -2.049 2.065 4.07", "Au 2.049 -0.003 -2.008", "Au -2.048 0 -2.011", "Au 2.048 2.062 4.074", "Au 0 4.06 4.06", "Au 0 -1.998 -1.998"]}, "notes_on_the_results": {"doubts": ["In r²SCAN and RPBE the atom's d shell abruptly changes its filling, so K is rough. The straight line between two Hamiltonians is an assumption, and these runs can't say whether a real atom has such states. ", "In r²SCAN and RPBE an image's electronic state has less symmetry than its atoms. We kept to one of that state's equivalent copies, which share their K along the jump.", "The functionals differ widely here. A magnetic defect's scattering depends on how near each puts its spin-split levels to the Fermi level, so the first one's value is no surer than the others'."]}, "run_times": ["r²SCAN relaxation of the perfect crystal (1 atoms): 6 s on 8 vCPUs (AMD EPYC).", "r²SCAN relaxations and nudged elastic band in the DFT code (63 atoms): 19,835 s on 16 vCPUs (AMD EPYC 9755).", "r²SCAN single points along a jump, with their models in local orbitals, in the DFT code (63 atoms): 4,740 s on 16 vCPUs (AMD EPYC).", "r²SCAN single points along a jump, with their models in local orbitals, in the DFT code (63 atoms): 1,144 s on one H100.", "PBEsol stresses of the perfect crystal, for its volume, in the DFT code (1 atoms): 8 s on 8 vCPUs (AMD EPYC).", "PBEsol single points along a jump, with their models in local orbitals, in the DFT code (63 atoms): 4,776 s on 16 vCPUs (AMD EPYC 9755).", "RPBE stresses of the perfect crystal, for its volume, in the DFT code (1 atoms): 7 s on 8 vCPUs (AMD EPYC).", "RPBE single points along a jump, with their models in local orbitals, in the DFT code (63 atoms): 12,230 s on 16 vCPUs (Intel Xeon).", "RPBE single points along a jump, with their models in local orbitals, in the DFT code (63 atoms): 596 s on one H100.", "r²SCAN residual resistivity in the DFT code (63 atoms): 707 s on 16 vCPUs (Intel Xeon 6975P-C)."]}